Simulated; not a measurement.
{"formula": "NdVO4", "space_group": "I4_1/amd", "property": "relaxed structure and ground state", "method": {"name": "LAK", "program": "VASP 6.6.1", "in_general": "The crystal is relaxed with density functional theory in VASP, a plane-wave PAW code, using LAK, a meta-GGA functional, with spin. DFT starts from a learned potential's guess (PET-MAD or PET-OMat) where that lies near the starting structure, and from the starting structure too where the guess goes far. A few collinear magnetic orders are tried wherever a moment survives, and the relaxation keeps the starting symmetry unless such an order lowers it. All this is at 0 K, for perfectly ordered crystals, without zero-point energy, spin–orbit coupling, a Hubbard U or long-range dispersion forces. VASP gives the energies, forces and stresses, and our own optimiser moves the atoms and the cell, with the stress corrected for the finite cutoff.", "caveats": ["Holding 4f in the core can leave false steps in formation energy against La and Lu, which keep it in the valence. We haven't measured them in LAK. A frozen 4f shell overstates the lanthanides' contraction. In our r²SCAN tests against measured cells, insulators' volumes were typically 2% too large with Pr or Nd and 1 to 2% too small with Dy to Tm, against 0.5% too large with Y, La or Lu.", "Our PAW files hold the 4f electrons of Nd in the core, as those of a trivalent ion, so its 4f moments and levels are left out unless a method treats that shell by name."]}, "notes": ["Nd is calculated as trivalent, with its 4f electrons held in the core, so their moment and levels are left out.", "Holding 4f in the core can leave false steps in formation energy against La and Lu, which keep it in the valence. We haven't measured them in LAK. A frozen 4f shell overstates the lanthanides' contraction. In our r²SCAN tests against measured cells, insulators' volumes were typically 2% too large with Pr or Nd and 1 to 2% too small with Dy to Tm, against 0.5% too large with Y, La or Lu."], "structure": {"origin_choice": 2, "cell": {"a": 7.392, "c": 6.5}, "sites": [["Nd", "4a", 0, 0.75, 0.125], ["V", "4b", 0, 0.25, 0.375], ["O", "16h", 0, 0.0707, 0.2068]], "relaxed_in": "LAK", "starting_structure": "a measured one from the Crystallography Open Database", "before_relaxation": {"space_group": "I4_1/amd", "origin_choice": 2, "cell": {"a": 7.33, "c": 6.43}, "sites": [["Nd", "4a", 0, 0.75, 0.125], ["V", "4b", 0, 0.25, 0.375], ["O", "16h", 0, 0.06, 0.225]]}}, "values": {"volume_Å3_per_atom": 14.8, "density_g_per_cm3": 4.85, "formation_energy_eV_per_atom": -3.304, "band_gap_eV": 3.41, "least_direct_gap_eV": 3.41, "magnetic_order_without_4f_moments": "none"}, "measured": ["Measured at an unlisted temperature: a = 7.330 Å and c = 6.430 Å (Milligan and Vernon, Journal of Physical Chemistry 56, 145, 1952; COD 1527827). The relaxed volume is 2.8% larger. In the measured cell, the relaxed fractional coordinates put every atom within 0.15 Å of its measured place."], "notes_on_the_results": {"notes": ["Relaxed NdVO₄: space group I4_1/amd, 12 atoms in the primitive cell, 14.80 Å³ per atom, 4.85 g/cm³", "Neighbours: Nd has 8 O (4 at 2.43 and 4 at 2.53 Å) [distorted NdO₈ triangular dodecahedron]. V has 4 O at 1.72 Å [VO₄ tetrahedron, angles 101 to 114°]. O has 1 V at 1.72 Å and 2 Nd at 2.43 and 2.53 Å. The shortest Nd–V distance is 3.25 Å.", "DFT ends in this structure both from the starting structure and from a learned potential's guess.", "Formation energy: −3.304 eV per atom, from double hcp Nd (space group P6_3/mmc, with weak antiferromagnetic 5d moments in LAK), bcc V (space group Im-3m, antiferromagnetic in LAK, unlike the real metal) and O₂ molecules.", "Magnetism: no moments survive from a start with parallel spins. Nd's 4f moment is left out, since its 4f electrons are held in the core.", "Band gap (LAK): 3.41 eV, direct, at Γ."]}, "run_times": {"this_calculation": ["The learned potential PET-OMat, first guess at the structure, which DFT may not use (12 atoms): 9 s on 4 vCPUs (AMD EPYC).", "VASP, LAK single point, 3 runs (12 atoms): from 3.2 min (3×3×3 k-mesh, spin-polarised, light settings) to 3.4 min (5×5×5 k-mesh) on 4 vCPUs (AMD EPYC), summing to 9.8 min.", "The learned potential PET-OMat, finite-difference Hessian to precondition DFT's relaxation, 2 runs (12 atoms): 8 s each on 4 vCPUs (Intel Xeon).", "VASP, LAK relaxation, 2 runs (12 atoms, 3×3×3 k-mesh): 4.5 min (3 steps) and 6.0 min (4 steps) on 4 vCPUs (AMD EPYC).", "VASP, LAK single point with band energies (12 atoms, 45 k-points, bands at 79 k-points): 13 min on 4 vCPUs (AMD EPYC).", "Together these used 2.3 vCPU-hours."]}}